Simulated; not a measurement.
{"capacitor": "A film of wurtzite Al₀.₆₇Sc₀.₃₃N (0001), 6 cation planes thick, at the polar bulk's lattice, between Mo(110) electrodes", "model": "It's a periodic stack at 0 K, which starts as one domain with abrupt, coherent interfaces, though the search may move their outermost anions. One slab of the electrode joins the film's top to the next image's bottom, which shorts the capacitor. The cell's area is 82.9 Å², each plane has 9 of the film's cations, and the electrodes are strained onto it. The alloy is one ordered arrangement, with the same composition in every layer, and its rarer cations in zigzag chains of neighbours across the film, so its gap can differ from a random alloy's. Unless a change is named, the film starts stoichiometric, in whole bilayers. Polarisation is counted from the flat, layered form's, so it points to the metal-polar face.", "method": "Plane-wave PAW DFT in VASP 6.6.1 at 520 eV, with 3 irreducible k-points, Gaussian smearing of 0.15 eV and no spin. For each face the learned potential PET-MAD proposed structures, from a basin-hopping search of the registry and the outermost atoms' places, at one orientation of the electrode. Where it found several low ones, they were ranked by three DFT steps each, in a film of 6 cation planes whose middle was held as in the bulk. The whole stack's atoms and its third cell vector were then relaxed in r²SCAN+rVV10, with PET-MAD proposing the steps. Every other method is a single point on that structure. A barrier is the distance from the Fermi level to the film's band edge, extrapolated to its outermost cations along the straight line of the electrostatic potential at its middle's atoms, whose slope is the field. In a polar (001) fluorite that line is fitted with a tail from each face, which falls to 31% a plane, so its field is the one that the middle would have without the faces' distortions. r²SCAN+rVV10's edges are those of a crystal that repeats the film's middle, on a Γ-centred mesh and without spin–orbit coupling. Each other method's edges are those, moved by its difference from r²SCAN+rVV10 in the bulk. r²SCAN+rVV10, PBEsol, LDA and RPBE, whose gaps are too small, are each self-consistent in the whole stack, as is TASK, whose gap is wider. The values with HSE06's edges keep r²SCAN+rVV10's potential and Fermi level in the stack. The polarisation is the Berry phase of the crystal that repeats the middle, and the displacement field adds the electrons' response to the film's field, by PBEsol's optical permittivity. A layer's offset is null where it lacks a fifth or more of the bulk's anions. A contact is a pair within 1.2 times the sum of its covalent radii, and isn't a bond where anions lie between two metals.", "known_errors": "These ideal interfaces miss our marks against measured ones, which are rough, oxidised and full of defects. Our 52 barriers with HSE06's edges are a mean of 0.6 eV (28%) off, counting three that we couldn't calculate as wholly wrong, and their changes between electrodes 0.47 eV (94%), with 71% of signs right. In GaN the Fermi level always came out too near the valence band, by up to 1.2 eV. In our own tests, HSE06 in the whole stack differed from its edges alone by a mean of 0.15 eV, and by up to 0.7 (25%). An electrode twice as thick moved two stacks' barriers by up to 0.07 eV (3%), and Quantum ESPRESSO matched VASP's PBEsol barriers to a mean of 0.01 eV (under 1%). The barriers' changes on switching also miss our mark. Eight are a mean of 0.7 eV (130%) from measured ones, which is worse than guessing no change. SrRuO₃'s screening length on BaTiO₃ is 2.1 and 3.4 times two measured ones. An electrode twice as thick moved two stacks' changes by 0.05 eV (14 and 10%). Faces of nearly the same energy can have very different barriers, and the search can miss a lower one. Between HfO₂, Hf₀.₅Zr₀.₅O₂ and ZrO₂ on one electrode, beyond the usual shift between those films, 30% of the barriers differed by over 0.25 eV (14% of their mean), and the worst by 2.5 eV, which can reverse the change on switching. So such a difference may come from the face that was found, and not from the film or electrode.", "doubts": ["Some of these results are doubtful; see the notes after them."], "the_film's_bulk": {"lattice": "stress-free", "atoms_in_its_cell": 12, "that_cell's_r²SCAN+rVV10_edges_A": [5.636, 5.657, 4.96], "angles_deg": [90.0, 90.0, 119.9], "gaps_eV": {"r²SCAN+rVV10": 3.28, "PBEsol": 2.8, "LDA": 2.75, "RPBE": 2.94, "TASK": 3.93, "HSE06": 4.2}, "the_polar_phase's_r²SCAN+rVV10_polarisation_across_the_film_uC_per_cm2": 106.3, "its_PBEsol_optical_permittivity": 5.7}, "the_electrodes": {"crystal": "bcc Mo", "face": "Mo(110)", "r²SCAN+rVV10_bulk_a_b_c_A": [3.14, 3.14, 3.14], "principal_strains_to_fit_the_film_percent": [3.6, -4.3], "atomic_planes": 5, "atoms_in_its_first_plane": {"Mo": 12}}, "on_switching": {"about": "The downward state is the upward one inverted. Each polarity has its own lowest interfaces, so these include any change in their bonding or registry, which a real electrode may not follow. The effective screening length is ε₀ times the barrier's change over the displacement field's, and is negative where that bonding outweighs the imperfect screening."}, "polarised_upwards": {"outcome": "It stays polar, with 103% of the bulk's polarisation across its middle.", "between_the_outermost_cation_planes_A": 12.47, "barriers_at_the_bottom_and_top_eV": {"HSE06's edges on r²SCAN+rVV10's line-up": {"for_electrons": [1.25, 1.76], "for_holes": [2.93, 2.43]}, "r²SCAN+rVV10": {"for_electrons": [0.91, 1.42], "for_holes": [2.36, 1.85]}, "PBEsol": {"for_electrons": [0.68, 1.15], "for_holes": [2.1, 1.63]}, "LDA": {"for_electrons": [0.65, 1.1], "for_holes": [2.09, 1.63]}, "RPBE": {"for_electrons": [0.78, 1.26], "for_holes": [2.15, 1.67]}, "TASK": {"for_electrons": [1.24, 1.78], "for_holes": [2.68, 2.14]}, "PBEsol_on_a_finer_k-mesh": {"for_electrons": [0.69, 1.15], "for_holes": [2.1, 1.64]}}, "r²SCAN+rVV10_in_the_middle": {"upward_polarisation_of_its_structure_at_no_field_uC_per_cm2": 109.4, "upward_displacement_field_uC_per_cm2": 111.5, "strain_across_the_film_percent": 0.5}, "r²SCAN+rVV10_cation_planes_from_the_bottom": {"height_A": [0.0, 2.48, 4.97, 7.47, 9.96, 12.47], "cations'_offset_above_their_layer's_anions_A": [0.55, 0.52, 0.52, 0.53, 0.52, 0.55], "that_offset_in_the_bulk_A": [0.5, 0.5, 0.5, 0.5, 0.5, 0.5], "states_at_the_Fermi_level_per_eV_and_cation": [0.042, 0.0043, 0.00081, 0.0014, 0.012, 0.056], "cations'_mean_Bader_charge_e": [2.18, 2.23, 2.23, 2.22, 2.22, 2.03]}, "r²SCAN+rVV10_interfaces": {"bottom": {"outermost_cations_to_the_electrode's_first_plane_A": 2.55, "that_plane's_buckling_A": 0.28, "outermost_non-metals'_heights_beyond_those_cations_A": {"N": [0.19, 0.21, 0.39, 0.44, 0.64, 0.68, 0.69, 0.83, 0.87]}, "contacts_from_the_film_to_the_electrode": [{"pair": "N–Mo", "per_nm2": 19.3, "shortest_and_mean_A": [2.07, 2.33]}, {"pair": "Al–Mo", "per_nm2": 13.3, "shortest_and_mean_A": [2.66, 2.92]}, {"pair": "Sc–Mo", "per_nm2": 15.7, "shortest_and_mean_A": [2.74, 3.28]}], "Bader_charge_of_the_electrode's_nearer_half_e_per_nm2": 3.44, "outermost_non-metals'_mean_Bader_charges_e": {"N": -2.01}, "search": "PET-MAD relaxed 192 structures, and DFT tried 4. In J/m² over the chosen one they had 0.00, 0.31, 0.23, 0.30 in r²SCAN+rVV10, roughly, and 0.00, 0.25, 0.29, 0.30 on PET-MAD."}, "top": {"outermost_cations_to_the_electrode's_first_plane_A": 2.59, "that_plane's_buckling_A": 0.43, "outermost_non-metals'_heights_beyond_those_cations_A": {"N": [-0.65, -0.62, -0.61, -0.59, -0.59, -0.56, -0.55, -0.49, -0.31]}, "contacts_from_the_film_to_the_electrode": [{"pair": "N–Mo", "per_nm2": 1.2, "shortest_and_mean_A": [2.64, 2.64]}, {"pair": "Al–Mo", "per_nm2": 15.7, "shortest_and_mean_A": [2.74, 2.94]}, {"pair": "Sc–Mo", "per_nm2": 15.7, "shortest_and_mean_A": [2.78, 3.44]}], "Bader_charge_of_the_electrode's_nearer_half_e_per_nm2": -3.22, "outermost_non-metals'_mean_Bader_charges_e": {"N": -2.21}, "search": "PET-MAD relaxed 192 structures, and DFT tried 4. In J/m² over the chosen one they had 0.00, 0.04, 0.25, 0.27 in r²SCAN+rVV10, roughly, and 0.00, 0.20, 0.25, 0.26 on PET-MAD."}}, "r²SCAN+rVV10_structure": {"formula": "Sc18N54Al36Mo60", "cell_A": [[5.636, 0.0, 0.0], [-2.818, 14.715, 0.0], [-2.087, -0.343, 26.458]], "only_these_atoms_are_printed": "those from 0.7 Å inside the outermost cations' planes to 3.7 Å outside", "atoms_x_y_z_A": "Mo -0.56 10.32 -2.71; Mo 4.42 0.41 -2.66; Mo 1.81 7.60 -2.63; Mo 3.83 5.17 -2.61; Mo 0.69 12.56 -2.58; Mo 0.03 2.67 -2.55; Mo 1.67 0.13 -2.53; Mo 2.68 2.80 -2.50; Mo -1.12 7.84 -2.50; Mo 0.76 5.28 -2.49; Mo -2.31 12.56 -2.45; Mo 2.26 9.91 -2.43; N -0.93 11.62 -0.87; N 4.40 1.85 -0.83; N 1.87 12.92 -0.69; N 1.53 3.00 -0.68; N 1.68 6.65 -0.64; N -1.05 7.98 -0.44; N -0.91 4.92 -0.39; N 2.11 9.82 -0.21; N -0.85 14.67 -0.19; Sc 0.00 9.75 -0.08; Sc 5.54 0.06 -0.07; Sc 2.62 4.84 -0.05; Al 0.05 13.05 0.00; Al 2.69 1.64 0.01; Al 2.91 11.48 0.03; Al 2.81 8.08 0.04; Al -0.19 3.25 0.05; Al -0.06 6.54 0.08; N 2.97 11.58 11.83; N 0.13 12.87 11.85; N 0.06 3.09 11.86; N -0.01 6.66 11.88; N 2.85 8.00 11.88; N 2.57 4.88 11.91; N 2.90 1.79 11.92; N -0.14 9.76 11.99; N 2.66 14.69 12.17; Sc 1.94 9.82 12.37; Sc 4.65 4.85 12.43; Al 1.78 6.52 12.45; Sc -0.84 14.66 12.47; Al 1.83 3.25 12.49; Al -1.01 8.15 12.50; Al -0.89 11.42 12.50; Al 1.90 12.98 12.51; Al 4.69 1.67 12.55; Mo 2.41 14.65 14.79; Mo 0.45 9.81 14.98; Mo 1.57 4.88 14.99; Mo 2.48 7.36 15.04; Mo 0.52 2.49 15.04; Mo 3.35 2.38 15.05; Mo -0.32 7.22 15.06; Mo 1.41 12.24 15.10; Mo 3.35 9.81 15.12; Mo -1.42 12.27 15.12; Mo 4.32 4.84 15.21; Mo -0.43 14.66 15.22"}}, "notes_on_the_results": {"doubts": ["The film is too thin for its middle to be clear of its faces' distortions. "]}, "run_times": ["r²SCAN+rVV10 relaxation of the film's bulk crystal in VASP (12 atoms): 1,844 s on 32 vCPUs (AMD EPYC).", "r²SCAN+rVV10, PBEsol, LDA, RPBE, TASK band edges of the film's bulk crystal in VASP (12 atoms): 82 s on 32 vCPUs (Intel Xeon).", "HSE06 band edges of the film's bulk crystal in VASP (12 atoms): 927 s on 32 vCPUs (AMD EPYC).", "r²SCAN+rVV10 Berry phases and PBEsol optical permittivity of the film's bulk crystal in VASP (12 atoms): 672 s on 32 vCPUs (AMD EPYC).", "r²SCAN+rVV10 relaxation of an electrode's bulk crystal in VASP (2 atoms): 164 s on 16 vCPUs (AMD EPYC).", "search for an interface's structure with the learned potential PET-MAD, 2 runs (132 atoms): 606 to 781 s each on 32 vCPUs (AMD EPYC).", "first relaxation of a capacitor with the learned potential PET-MAD, 7 runs (168 atoms): 18 to 27 s each on 8 vCPUs (AMD EPYC).", "r²SCAN+rVV10 relaxation of a capacitor in VASP, with steps from PET-MAD, 9 runs (168 atoms): 1,407 to 5,010 s each on 32 vCPUs (AMD EPYC, Intel Xeon).", "r²SCAN+rVV10 single point of a capacitor in VASP, with Bader charges by critic2 (168 atoms): 1,458 s on 32 vCPUs (Intel Xeon).", "PBEsol, LDA, RPBE single points of a capacitor in VASP (168 atoms): 1,829 s on 32 vCPUs (AMD EPYC).", "PBEsol single point of a capacitor in VASP (168 atoms): 1,117 s on 32 vCPUs (AMD EPYC).", "r²SCAN+rVV10 single point of a capacitor with spin in VASP (168 atoms): 3,307 s on 32 vCPUs (Intel Xeon).", "TASK single point of a capacitor in VASP (168 atoms): 1,212 s on 32 vCPUs (Intel Xeon).", "r²SCAN+rVV10 band edges and Berry phase of a crystal that repeats the film's middle in VASP (12 atoms): 88 s on 32 vCPUs (Intel Xeon)."]}